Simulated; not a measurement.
{"formula": "CsK2I3", "space_group": "Immm", "property": "effective masses", "method": {"name": "r²SCAN+rVV10 without spin–orbit coupling or phonons, as the bare bands' conductivity masses, averaged over each edge's carriers at 300 K", "program": "The DFT code and BoltzTraP2 26.3.1", "known_error": "In our tests against HSE06 with spin–orbit coupling, r²SCAN's mean masses were 8% off for the electrons of 12 semiconductors and 13% off for the holes of nine, which were mostly too light."}, "notes": ["A carrier's mass is the harmonic mean over directions.", "The distance to the next band is the least at one k-point, among the states within 0.1 eV of the edge.", "Spin–orbit coupling on its heavy atoms can change the masses markedly.", "The remaining notes are on the crystal's structure and ground state.", "The gap of a halide in r²SCAN+rVV10 is typically 25 to 35% too narrow, by our tests.", "With spin–orbit coupling a gap in r²SCAN+rVV10 is usually too narrow, so it needn't be nearer the real one than the gap without."], "caution": "The crystal's structure or ground state is in some doubt; see the notes after the results.", "values": {"electron_mass_mₑ": 0.36, "electron_masses_by_direction_mₑ": {"along a": 0.35, "along b": 0.36, "along c": 0.36}, "electron_density_of_states_mass_mₑ": 0.35, "effective_density_of_conduction_states_at_300_K_per_cm3": 5.2e+18, "conduction_bottom_at": "Γ", "distance_to_the_next_conduction_band_eV": 1.08, "hole_mass_mₑ": 2.6, "hole_masses_by_direction_mₑ": {"along a": 2.2, "along b": 2.8, "along c": 3.0}, "hole_density_of_states_mass_mₑ": 3.2, "effective_density_of_valence_states_at_300_K_per_cm3": 1.4e+20, "valence_top_at": "Γ", "distance_to_the_next_valence_band_eV": 0.0}, "structure": {"cell": {"a": 5.073, "b": 7.312, "c": 15.422}, "sites": [["Cs", "2a", 0, 0, 0], ["K", "4i", 0, 0, 0.3359], ["I", "2d", 0.5, 0, 0.5], ["I", "4j", 0.5, 0, 0.1815]], "relaxed_in": "r²SCAN+rVV10", "starting_structure": "a calculated one from the Alexandria database"}, "ground_state": {"method": "r²SCAN+rVV10", "program": "dft", "energy_above_hull_meV_per_atom": 30, "magnetic_order": "none"}, "notes_on_the_results": {"notes": ["The remaining notes are on the crystal's structure and ground state.", "Another structure of this formula, one from OQMD in space group P-3m1, lies 10 meV per atom below the crystal."]}, "run_times": {"this_property": ["r²SCAN+rVV10 single point with band energies, 2 runs (6 atoms, 48 k-points): 14 s (bands at 59 k-points) and 16 s (bands at 42 k-points) on 4 vCPUs (Intel Xeon).", "r²SCAN+rVV10 single point with band energies, 4 runs (6 atoms, 48 k-points): from 12 s (bands at 182 k-points) to 16 s (bands at 320 k-points) on 16 vCPUs (Intel Xeon), summing to 54 s.", "BoltzTraP2, band interpolation and Boltzmann transport (6 atoms, 8 bands, 447 irreducible k-points): 12 s on 4 vCPUs (AMD EPYC).", "Together these used 17 vCPU-minutes."]}}